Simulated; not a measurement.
{"formula": "SrNbF6", "space_group": "R-3m", "property": "effective masses", "method": {"name": "r²SCAN without spin–orbit coupling or phonons, as the bare bands' conductivity masses, averaged over each edge's carriers at 300 K", "program": "The DFT code and BoltzTraP2 26.3.1"}, "notes": ["A carrier's mass is the harmonic mean over directions.", "The distance to the next band is the least at one k-point, among the states within 0.1 eV of the edge.", "A density-of-states mass is that of one band with both spins which would hold as many carriers.", "The moments are held in their order, which a real crystal may have lost at 300 K. Another order, even of nearly the same energy, can halve or double a heavy mass.", "Values are capped at 50 mₑ. A heavier mass is only rough, and the interpolation's noise can make it far too light.", "Coordinates of k are in the reciprocal axes of the conventional cell.", "The remaining notes are on the crystal's structure and ground state.", "r²SCAN can choose the wrong magnetic order, or give one to a crystal that really has none."], "caution": "Some of these results are doubtful; see the notes after them.", "structure": {"cell": {"a": 6.337, "c": 14.621}, "sites": [["Sr", "3a", 0, 0, 0], ["Nb", "3b", 0, 0, 0.5], ["F", "18h", 0.1524, 0.8476, 0.5728]], "relaxed_in": "r²SCAN", "starting_structure": "a calculated one from the Open Quantum Materials Database"}, "values": {"electron_mass_mₑ": 7.8, "electron_masses_by_direction_mₑ": {"in the ab plane": 7.6, "along c": 8.2}, "electron_density_of_states_mass_mₑ": 6.2, "effective_density_of_conduction_states_at_300_K_per_cm3": 3.8e+20, "conduction_bottom_at": "Γ", "distance_to_the_next_conduction_band_of_its_spin_eV": 0.0, "distance_to_the_conduction_bottom_of_the_other_spin_eV": 0.45, "hole_mass_mₑ": 32, "hole_masses_by_direction_mₑ": {"in the ab plane": 24, "along c": "over 50"}, "hole_density_of_states_mass_mₑ": 22, "effective_density_of_valence_states_at_300_K_per_cm3": 2.6e+21, "valence_top_at": "near k = (0.34, 0.31, 0.41)", "distance_to_the_next_valence_band_of_its_spin_eV": "over 3", "distance_to_the_valence_top_of_the_other_spin_eV": "over 3"}, "ground_state": {"method": "r²SCAN", "program": "dft", "energy_above_hull_meV_per_atom": 62, "magnetic_order": "ferromagnetic", "kind_of_order_is_decided_in_this_method": false}, "notes_on_the_results": {"notes": ["Two bands of one spin meet at the conduction bottom, to within 5 meV.", "The valence band comes within 0.02 eV of its top at a point near k = (0.33, 0.33, 0.04) too.", "Holes, whose edge lies at a point near k = (0.34, 0.31, 0.41): 23.5 mₑ in the ab plane and 110 along c, with a harmonic mean of 31.7. Their band comes within 0.02 eV of that edge at a point near k = (0.33, 0.33, 0.04). Their density-of-states mass, that of one band with both spins which would hold as many carriers as all their valleys do, is 21.8 mₑ. At the edge's own wavevector, the next band of its spin lies 5.71 eV lower. Among the states within 0.1 eV of the edge, that vertical distance falls to about 5.51 eV. The other spin's edge lies about 5.55 eV lower.", "The gap of these bands, 0.73 eV, is well under HSE06's, 2.27, so their edges may be other states than the real ones, or have other shapes.", "The remaining notes are on the crystal's structure and ground state.", "The crystal's relaxation began in space group Fm-3m with 8 atoms in the primitive cell, and didn't keep that symmetry.", "The magnetic order is undecided, since the lowest states are too close to rank with confidence.", "The gap depends on the order: in r²SCAN and on the same k-points, another state, with opposed spins and no net moment, has a gap that is 0.07 eV wider.", "Without a U, the gap in r²SCAN of a compound with moments on an open d shell can be several times too narrow."], "on_the_method": {"known_error": "We have no test on magnets or on bands as narrow as its electrons' and holes', whose masses depend strongly on the functional, and whose real carriers often hop as small polarons."}}, "run_times": {"this_property": ["r²SCAN single point with band energies, 2 runs (8 atoms, 6×6×6 k-mesh, spin-polarised): 10 s (bands at 1 k-point) and 19 s (bands at 44 k-points) on 4 vCPUs (AMD EPYC).", "r²SCAN single point with band energies, 3 runs (8 atoms, 6×6×6 k-mesh, spin-polarised): from 11 s (bands at 112 k-points) to 12 s (bands at 320 k-points) on 16 vCPUs (AMD EPYC), summing to 34 s.", "BoltzTraP2, band interpolation and Boltzmann transport (8 atoms, 5 bands, 116 irreducible k-points): 6 s on 4 vCPUs (AMD EPYC).", "Together these used 11 vCPU-minutes."]}}